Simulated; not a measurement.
{"material": "Na(110) on Sc-ended ScB₂(0001) (aluminium diboride structure)", "family": "metal films on borides", "design": {"metal": "Na(110)", "substrate": "ScB2(0001):Sc"}, "interface": "Na(110) on Sc-ended ScB₂(0001) (aluminium diboride structure)", "metal_structure": "bcc", "model": "A clean film on a clean face, at 0 K. It is strained to a common cell with at least six of its atoms to a layer, and never to a smaller one or a multiple of that, even where the two lattices match, so it usually meets the face at many different sites. The work of adhesion is the work to part them, or twice the metal's surface energy if that is less. The contact angle follows from it by the Young–Dupré equation.", "method": "r²SCAN+rVV10 with PAW at 450 eV, in the DFT code. The learned potential PET-MAD searched for the face's reconstruction and the film's placing, and DFT relaxed the lowest that it found, with the ceramic's lower half held and the film's outer layers rigid. There is no dipole correction. Each material's crystal and surface energy, and an insulator's band edges, were calculated once beforehand, and aren't among this design's timed runs.", "check_against_measurements": {"summary": "The work of adhesion was compared with published wetting, mostly read at second hand (Samsonov 1973, Passerone 2006 and 2007, and others). Nearly all is of liquid drops, whose works were divided by 0.78, the median ratio of the liquids' measured tensions to the calculated surface energies. On 18 pairs, changes were 1.21 J/m² off, against 1.36 for predicting none. All 18 were calculated to wet fully, though 13 were measured at over 90°, perhaps on oxidised faces. Each value is then twice the metal's surface energy, whatever the substrate. With one disputed pair, Cu on TiB₂, the method is no better than predicting no change. The height is unchecked. Those pairs are all on TiB₂, ZrB₂ and HfB₂, so the other borides are unchecked, as are films of Sb, Bi and compounds.", "properties": {"work of adhesion": {"bar": "missed, with an error in a change of 1.21 J/m² where at most 0.45 was allowed, and 55% of signs right where 80% were needed", "least_change_taken_as_resolved": "1.3 J/m²"}}}, "warnings": ["This face's ending names its highest atoms, or an ionic crystal's highest cation, which needn't make up its whole outer plane."], "work_of_adhesion_J_per_m2": 0.53, "work_to_part_J_per_m2": 1.01, "work_to_part_before_sides_relax_J_per_m2": 1.02, "work_to_part_by_PET_MAD_J_per_m2": 1.04, "given_back_as_sides_relax_J_per_m2": {"film": 0.01, "ceramic": 0.01}, "contact_angle_degrees": 0, "metal_surface_energy_J_per_m2": 0.26, "ceramic_surface_energy_mean_of_both_faces_J_per_m2": 3.67, "first_layer_above_highest_ceramic_atom_angstrom": 3.13, "first_layer_to_nearest_ceramic_atom": {"Na–B": {"least_angstrom": 4.82, "mean_angstrom": 4.89, "film_atoms": 6, "film_atoms_near_the_least": 6, "near_means_within_angstrom": 0.35}, "Na–Sc": {"least_angstrom": 3.31, "mean_angstrom": 3.39, "film_atoms": 6, "film_atoms_near_the_least": 6, "near_means_within_angstrom": 0.35}}, "in_the_top_angstrom_of_a_cell_of_the_bare_face": "1 Sc", "area_angstrom2": 76.8, "film_principal_strains": [0.041, -0.0183], "angle_as_laid_between_film_shortest_in_plane_bond_and_face_shortest_repeat_degrees": 13.9, "k_mesh": [3, 3, 1], "crystals": ["ScB₂ is indexed in P6/mmm, with a = 3.139 Å, c = 3.518 Å, as DFT relaxed it. It started from the Crystallography Open Database's entry 1510831, which PET-MAD relaxed first."], "structure_relaxed_by_PET_MAD": {"cell_angstrom": [[-1.57, 8.156, 0.0], [-9.418, 0.0, 0.0], [0.0, 0.0, 31.765]], "elements": ["B", "B", "B", "B", "B", "B", "B", "B", "B", "B", "B", "B", "B", "B", "B", "B", "B", "B", "Sc", "Sc", "Sc", "Sc", "Sc", "Sc", "Sc", "Sc", "Sc", "B", "B", "B", "B", "B", "B", "B", "B", "B", "B", "B", "B", "B", "B", "B", "B", "B", "B", "Sc", "Sc", "Sc", "Sc", "Sc", "Sc", "Sc", "Sc", "Sc", "B", "B", "B", "B", "B", "B", "B", "B", "B", "B", "B", "B", "B", "B", "B", "B", "B", "B", "Sc", "Sc", "Sc", "Sc", "Sc", "Sc", "Sc", "Sc", "Sc", "Na", "Na", "Na", "Na", "Na", "Na", "Na", "Na", "Na", "Na", "Na", "Na", "Na", "Na", "Na", "Na", "Na", "Na", "Na", "Na", "Na", "Na", "Na", "Na"], "positions_angstrom": [[-6.283, 1.812, 5.5], [-7.852, 4.531, 5.5], [-9.422, 7.249, 5.5], [-3.143, 1.812, 5.5], [-4.713, 4.531, 5.5], [-6.283, 7.249, 5.5], [-9.422, 1.812, 5.5], [-1.574, 4.531, 5.5], [-3.143, 7.249, 5.5], [-4.71, 0.903, 5.5], [-6.279, 3.622, 5.5], [-7.849, 6.34, 5.5], [-1.57, 0.903, 5.5], [-3.14, 3.622, 5.5], [-4.71, 6.34, 5.5], [-7.849, 0.903, 5.5], [-9.419, 3.622, 5.5], [-1.57, 6.34, 5.5], [-7.85, 8.155, 7.097], [-7.85, 2.717, 7.097], [-9.42, 5.436, 7.097], [-4.711, 8.155, 7.097], [-4.711, 2.717, 7.097], [-6.28, 5.436, 7.097], [-1.571, 8.155, 7.097], [-1.571, 2.717, 7.097], [-3.141, 5.436, 7.097], [-6.279, 1.812, 8.917], [-7.849, 4.531, 8.917], [-9.418, 7.25, 8.917], [-3.139, 1.812, 8.917], [-4.709, 4.531, 8.917], [-6.279, 7.25, 8.917], [-9.418, 1.812, 8.917], [-1.57, 4.531, 8.917], [-3.139, 7.25, 8.917], [-4.709, 0.906, 8.917], [-6.279, 3.625, 8.917], [-7.849, 6.344, 8.917], [-1.57, 0.906, 8.917], [-3.139, 3.625, 8.917], [-4.709, 6.344, 8.917], [-7.849, 0.906, 8.917], [-9.418, 3.625, 8.917], [-1.57, 6.344, 8.917], [-6.278, 0.006, 10.677], [-7.85, 2.723, 10.676], [-9.418, 5.441, 10.676], [-3.14, 0.004, 10.677], [-4.709, 2.723, 10.68], [-6.278, 5.443, 10.676], [-0.003, 0.003, 10.677], [-1.571, 2.72, 10.676], [-3.14, 5.44, 10.679], [-6.284, 1.821, 12.464], [-7.845, 4.535, 12.464], [-9.419, 7.252, 12.462], [-3.14, 1.812, 12.468], [-4.712, 4.534, 12.467], [-6.277, 7.255, 12.47], [-9.424, 1.812, 12.464], [-1.566, 4.526, 12.459], [-3.145, 7.249, 12.471], [-4.707, 0.909, 12.47], [-6.281, 3.632, 12.46], [-7.842, 6.348, 12.461], [-1.574, 0.904, 12.472], [-3.137, 3.621, 12.466], [-4.71, 6.346, 12.467], [-7.854, 0.91, 12.461], [-9.419, 3.624, 12.462], [-1.567, 6.34, 12.461], [-6.29, 0.029, 14.156], [-7.865, 2.724, 14.172], [-9.396, 5.446, 14.156], [-3.145, 0.004, 14.202], [-4.719, 2.732, 14.176], [-6.274, 5.449, 14.192], [-0.002, -0.022, 14.161], [-1.564, 2.718, 14.192], [-3.124, 5.422, 14.165], [-7.485, 7.345, 17.258], [-10.76, 9.094, 17.277], [-14.36, 10.2, 17.267], [-8.23, 11.661, 17.262], [-11.85, 12.899, 17.257], [-13.493, 6.27, 17.252], [-7.126, 5.471, 20.326], [-10.52, 6.86, 20.256], [-13.914, 8.212, 20.309], [-7.894, 9.548, 20.26], [-11.307, 10.946, 20.324], [-14.713, 12.296, 20.27], [-7.544, 7.52, 23.288], [-10.944, 8.88, 23.288], [-14.346, 10.239, 23.288], [-8.328, 11.598, 23.288], [-11.729, 12.958, 23.288], [-13.561, 6.161, 23.288], [-7.151, 5.481, 26.265], [-10.552, 6.84, 26.265], [-13.953, 8.2, 26.265], [-7.936, 9.559, 26.265], [-11.337, 10.919, 26.265], [-14.738, 12.278, 26.265]]}, "structure_relaxed_by_DFT": {"cell_angstrom": [[-1.57, 8.156, 0.0], [-9.418, 0.0, 0.0], [0.0, 0.0, 31.765]], "elements": ["B", "B", "B", "B", "B", "B", "B", "B", "B", "B", "B", "B", "B", "B", "B", "B", "B", "B", "Sc", "Sc", "Sc", "Sc", "Sc", "Sc", "Sc", "Sc", "Sc", "B", "B", "B", "B", "B", "B", "B", "B", "B", "B", "B", "B", "B", "B", "B", "B", "B", "B", "Sc", "Sc", "Sc", "Sc", "Sc", "Sc", "Sc", "Sc", "Sc", "B", "B", "B", "B", "B", "B", "B", "B", "B", "B", "B", "B", "B", "B", "B", "B", "B", "B", "Sc", "Sc", "Sc", "Sc", "Sc", "Sc", "Sc", "Sc", "Sc", "Na", "Na", "Na", "Na", "Na", "Na", "Na", "Na", "Na", "Na", "Na", "Na", "Na", "Na", "Na", "Na", "Na", "Na", "Na", "Na", "Na", "Na", "Na", "Na"], "positions_angstrom": [[-6.283, 1.812, 5.5], [-7.852, 4.531, 5.5], [-9.422, 7.249, 5.5], [-3.143, 1.812, 5.5], [-4.713, 4.531, 5.5], [-6.283, 7.249, 5.5], [-9.422, 1.812, 5.5], [-1.574, 4.531, 5.5], [-3.143, 7.249, 5.5], [-4.71, 0.903, 5.5], [-6.279, 3.622, 5.5], [-7.849, 6.34, 5.5], [-1.57, 0.903, 5.5], [-3.14, 3.622, 5.5], [-4.71, 6.34, 5.5], [-7.849, 0.903, 5.5], [-9.419, 3.622, 5.5], [-1.57, 6.34, 5.5], [-7.85, 8.155, 7.097], [-7.85, 2.717, 7.097], [-9.42, 5.436, 7.097], [-4.711, 8.155, 7.097], [-4.711, 2.717, 7.097], [-6.28, 5.436, 7.097], [-1.571, 8.155, 7.097], [-1.571, 2.717, 7.097], [-3.141, 5.436, 7.097], [-6.279, 1.812, 8.917], [-7.849, 4.531, 8.917], [-9.418, 7.25, 8.917], [-3.139, 1.812, 8.917], [-4.709, 4.531, 8.917], [-6.279, 7.25, 8.917], [-9.418, 1.812, 8.917], [-1.57, 4.531, 8.917], [-3.139, 7.25, 8.917], [-4.709, 0.906, 8.917], [-6.279, 3.625, 8.917], [-7.849, 6.344, 8.917], [-1.57, 0.906, 8.917], [-3.139, 3.625, 8.917], [-4.709, 6.344, 8.917], [-7.849, 0.906, 8.917], [-9.418, 3.625, 8.917], [-1.57, 6.344, 8.917], [-6.277, 0.001, 10.651], [-7.849, 2.719, 10.65], [-9.417, 5.436, 10.651], [-3.139, -0.001, 10.652], [-4.708, 2.719, 10.653], [-6.278, 5.438, 10.651], [-0.001, -0.001, 10.651], [-1.57, 2.718, 10.651], [-3.14, 5.436, 10.653], [-6.28, 1.817, 12.438], [-7.845, 4.532, 12.442], [-9.414, 7.252, 12.434], [-3.137, 1.812, 12.443], [-4.71, 4.534, 12.443], [-6.276, 7.252, 12.444], [-9.419, 1.811, 12.44], [-1.566, 4.53, 12.439], [-3.14, 7.247, 12.441], [-4.707, 0.909, 12.442], [-6.281, 3.627, 12.441], [-7.846, 6.347, 12.44], [-1.572, 0.906, 12.444], [-3.136, 3.623, 12.442], [-4.71, 6.344, 12.445], [-7.852, 0.906, 12.436], [-9.418, 3.624, 12.441], [-1.57, 6.34, 12.438], [-6.283, 0.024, 14.115], [-7.864, 2.711, 14.13], [-9.4, 5.452, 14.12], [-3.141, 0.0, 14.149], [-4.715, 2.73, 14.125], [-6.279, 5.444, 14.149], [-0.003, -0.024, 14.116], [-1.561, 2.718, 14.146], [-3.128, 5.421, 14.125], [-7.558, 7.318, 17.298], [-10.817, 9.06, 17.296], [-14.345, 10.14, 17.259], [-8.207, 11.677, 17.261], [-11.822, 12.868, 17.276], [-13.511, 6.284, 17.27], [-7.117, 5.47, 20.357], [-10.519, 6.857, 20.287], [-13.921, 8.21, 20.342], [-7.9, 9.558, 20.283], [-11.308, 10.94, 20.355], [-14.706, 12.291, 20.282], [-7.544, 7.522, 23.321], [-10.945, 8.882, 23.321], [-14.346, 10.241, 23.321], [-8.329, 11.601, 23.321], [-11.73, 12.96, 23.321], [-13.561, 6.163, 23.321], [-7.151, 5.483, 26.297], [-10.552, 6.843, 26.297], [-13.953, 8.202, 26.297], [-7.936, 9.562, 26.297], [-11.337, 10.921, 26.297], [-14.738, 12.28, 26.297]]}, "work_of_adhesion_is_capped": "The calculated work to part is larger than the metal's own work of cohesion, so the work of adhesion is the latter. The work to part is the interface's, and a margin of under about 0.1 J/m² doesn't settle which would break first.", "run_times": ["search of a film's placings with PET-MAD (105 atoms): 58 s on 16 vCPUs (AMD EPYC).", "r²SCAN+rVV10 relaxation of a slab, 5 runs (24 to 105 atoms): 15 to 108 s each on 16 vCPUs (AMD EPYC, Intel Xeon)."]}